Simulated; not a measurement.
{"formula": "Ta4C2SbP", "space_group": "P-6m2", "property": "optical response and colour of a metal", "method": {"name": "r²SCAN", "program": "dft", "known_error": "In our tests on 21 metals, its reflectance near 633 nm missed the measured one by 4 percentage points in the median, but by 19 to 28 in copper, TiN and AuAl₂, and in an earlier test by 38 in VN."}, "notes": ["The spectrum is that of independent particles, without local fields or spin–orbit coupling. The free electrons' damping isn't calculated, but taken as 0.1 eV. The transitions between bands are smeared by 0.1 eV, and their lifetimes, which would smooth peaks and dips, are left out.", "A reflectance is a flat surface's at normal incidence, and the colour is that of its mirror reflection in daylight. They and ε are means over polarisations. The film is free-standing and has that mean ε, and the sunlight is AM1.5G. The sphere is far smaller than the wavelength, and a value for a range is a mean over photon energy.", "The lowest plasmon is taken as the first energy at which ε₁ rises through zero with an ε₂ under 2, or under 5 if that zero is sharp. The strongest peak of energy loss can lie far higher. Over 8 eV ε₁ often grazes zero, so the plasmon can be many eV wide, and another zero could have counted. Its energy hasn't been tested against measurement."], "structure": {"cell": {"a": 3.32, "c": 12.224}, "sites": [["Ta", "2g", 0, 0, 0.3603], ["Ta", "2h", "1/3", "2/3", 0.1776], ["C", "2i", "2/3", "1/3", 0.2645], ["Sb", "1a", 0, 0, 0], ["P", "1d", "1/3", "2/3", 0.5]], "relaxed_in": "r²SCAN", "starting_structure": "a calculated one from the Open Quantum Materials Database"}, "values": {"unscreened_plasma_energy_of_free_electrons_eV": 4.76, "least_unscreened_plasma_energy_over_polarisations_eV": 4.63, "polarisation_of_plasmon_and_onset": "none, as they are those of the mean ε", "lowest_plasmon_eV": 21.51, "interband_onset_eV": null, "reflectance_percent": {"450 nm": 52, "550 nm": 54, "633 nm": 55, "650 nm": 55}, "permittivity_at_633_nm": {"ε1": 2.0, "ε2": 24}, "interband_ε2": {"0.5 eV": 39, "0.75 eV": 42, "1 eV": 32, "1.25 eV": 32, "1.5 eV": 32, "2 eV": 24, "3 eV": 15, "5 eV": 13}, "colour_CIELAB": {"L*": 79, "a*": 0, "b*": 2, "C*": 2}, "sunlight_absorbed_by_an_opaque_piece_percent": 42, "daylight_through_a_10_nm_film_percent": 20, "width_of_hyperbolic_range_eV": 0.0, "absorption_of_a_small_sphere_in_water_um2_per_um3": {"400 to 700 nm": 13, "700 to 1350 nm": 4.6}, "mean_interband_ε2_from_800_to_2500_nm": 36}, "ground_state": {"method": "r²SCAN", "program": "dft", "energy_above_hull_meV_per_atom": 105, "magnetic_order": "none"}, "notes_on_the_results": {"notes": ["The free electrons' plasma energy is 4.76 eV (4.8 across c and 4.6 along c). The mean ε₁ first rises through zero at 1.04 eV, but with an ε₂ of 33 that is too damped to count as a plasmon. The lowest zero that is sharp, or has little loss, is the plasmon at 21.51 eV.", "The mean ε₂ of the transitions between bands is already over 1 at 0.3 eV, the lowest energy that is looked at, so no onset is given. A clear window, in which it stays under 1 just above the plasmon, is looked for only where the plasmon lies under 5 eV.", "At 633 nm, by axis, ε is 4.3 + 21i across c and −2.6 + 30i along c. Depending on the polarisation, it reflects 51% across c and 61% along c, a contrast of 10 points.", "The absorption of a small sphere of it in water has no strong, clear peak between 0.5 and 5 eV, but rises to 38 μm² per μm³ by 5 eV. The sphere's plasmon needs ε₁ near −3.5 and a small ε₂.", "From 1.50 eV to 2.53 eV, ε₁ is negative for one polarisation and positive for another, and that is the widest of several such stretches. But to count as hyperbolic it has to be larger in size than ε₂ in both, and no such range is 0.05 eV wide. Within that stretch it comes nearest at 2.28 eV, where ε is 3.8 + 20i across c and −4.7 + 22i along c."]}, "run_times": {"this_property": ["r²SCAN single point with independent-particle optics (8 atoms, 676 k-points, 99 bands, k·p interpolation between the k-points): 78 s on 4 vCPUs (AMD EPYC)."]}}